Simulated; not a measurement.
{"formula": "Cs2Mn3PuF12", "space_group": "C2/m", "property": "relaxed structure and formation energy", "method": {"name": "r²SCAN+U (U = 1.7 eV on Mn and 1 eV on Pu)", "program": "dft", "known_error": "On 18 oxides and halides of Np and Pu in our tests, each left out of the fit of its elements' energies, it missed measured formation enthalpies by 0.04 eV per atom on average, but, partly against estimated enthalpies, it put some halides 0.05 to 0.27 too low."}, "notes": ["A learned potential took the relaxation's first steps, and DFT finished it. No distortion of lower symmetry was looked for, except any that an order of spins or orbitals brings, so the crystal may be unstable against one.", "The values with spin–orbit coupling rest on a further run, with no atom moved and the spins started along c. All the others leave it out.", "The hull is built from a list of measured and predicted phases of these elements, in the same method. Most of those were relaxed by a learned potential and then loosely by DFT, which in a few left the potential's cell as it was.", "The energies of the metals with a U, and of O₂, F₂ and Cl₂, each have a shift that is fitted to measured formation enthalpies.", "In our tests on fluorides of Cr and Co, the method favoured the metal's higher valence by about 0.2 eV per metal atom, which bears on the energy above the hull.", "The density takes Pu's mass number as 244.", "The states at the Fermi level are averaged over about 0.1 eV.", "A label such as Mn1 counts that element's sites, in the structure's order.", "The formation energy is relative to bcc Cs, Mn's fitted energy, Pu's fitted energy and F₂'s fitted energy.", "Our list of phases has no other structure of this formula, so none was compared.", "The moments on plutonium are the spins alone, without the orbital moment, which opposes the spin and is usually as large or larger. The real moments on plutonium, and their order, may be quite different, or they may vanish. With five 5f electrons plutonium's real moment is about 1 μB at most, and with six it is zero, so a larger spin here doesn't mean a larger real moment.", "Plutonium has no stable isotope, so this crystal is radioactive.", "The formation energy isn't corrected for spin–orbit coupling.", "r²SCAN+U can choose the wrong magnetic order, or give one to a crystal that really has none."], "caution": "Some of these results are doubtful; see the notes after them.", "values": {"formation_energy_eV_per_atom": -3.228, "energy_above_hull_meV_per_atom": 44, "band_gap_eV": 0.0, "states_at_fermi_level_per_eV_per_atom": 0.38, "unenhanced_sommerfeld_coefficient_mJ_per_K2_per_mol_of_atoms": 0.9, "density_g_per_cm3": 4.58, "volume_Å3_per_atom": 18.17, "magnetic_order": "ferromagnetic", "kind_of_order_is_decided_in_this_method": false, "net_moment_μB_per_formula_unit": 19.0, "band_gap_with_spin_orbit_eV": 0.0, "states_at_fermi_level_with_spin_orbit_per_eV_per_atom": 0.37, "dimensions_of_bonding": 3, "is_polar": false, "nearest_neighbours_Å": {"Mn–F": 2.01, "Pu–F": 2.26, "Cs–F": 3.12}, "neighbours": {"Cs": "11 F at 3.12 to 3.58 Å [2 more F at 3.85 Å]", "Mn1 and Mn2": "6 F at 2.01 to 2.16 Å [MnF₆ octahedron, angles 86 to 94°]", "Pu": "6 F (4 at 2.26 and 2 at 2.27 Å) [PuF₆ octahedron, angles 76 to 104°]", "F1": "1 Mn at 2.13 Å, 1 Pu at 2.27 Å and 1 Cs at 3.12 Å", "F2 and F3": "2 Mn at 2.01 Å (145 to 146° apart) and 2 Cs at 3.34 to 3.58 Å", "F4": "1 Mn at 2.16 Å, 1 Pu at 2.26 Å and 2 Cs at 3.38 and 3.40 Å"}, "shortest_distances_of_other_pairs_Å": {"Mn–Mn": 3.83, "Mn–Pu": 3.86}, "lowest_mixture_of_other_formulas": [{"formula": "CsMnF3", "space_group": "P6_3/mmc", "share_of_atoms": 0.37, "formation_energy_eV_per_atom": -3.022, "structure_is_from": "the Materials Project"}, {"formula": "Cs2Pu6F25", "space_group": "P6/mmm", "share_of_atoms": 0.306, "formation_energy_eV_per_atom": -3.896, "structure_is_by_analogy": true}, {"formula": "MnF2", "space_group": "P4_2/mnm", "share_of_atoms": 0.236, "formation_energy_eV_per_atom": -2.953, "structure_is_from": "the Materials Project"}, {"formula": "Cs4Mn3F12", "space_group": "I4_1/amd", "share_of_atoms": 0.088, "formation_energy_eV_per_atom": -3.006, "structure_is_by_analogy": true}], "energy_above_that_mixture_meV_per_atom": 44}, "structure": {"cell": {"a": 13.331, "b": 7.654, "c": 7.726, "beta": 123.93}, "sites": [["Cs", "4i", 0.3724, 0, 0.6748], ["Mn", "2a", 0, 0, 0], ["Mn", "4e", 0.25, 0.25, 0], ["Pu", "2c", 0, 0, 0.5], ["F", "4i", 0.0952, 0, 0.3311], ["F", "4i", 0.3041, 0, 0.0381], ["F", "8j", 0.1019, 0.1921, 0.9957], ["F", "8j", 0.1444, 0.207, 0.6678]], "relaxed_in": "r²SCAN+U (U = 1.7 eV on Mn and 1 eV on Pu)", "before_relaxation": {"source": "a calculated one from the Alexandria database", "space_group": "R-3m", "cell": {"a": 7.801, "c": 20.177}, "sites": [["Cs", "6c", 0, 0, 0.4011], ["Mn", "9d", 0.5, 0, 0.5], ["Pu", "3a", 0, 0, 0], ["F", "18h", 0.1315, 0.8685, 0.1808], ["F", "18h", 0.1362, 0.8638, 0.9415]]}}, "notes_on_the_results": {"notes": ["The crystal's relaxation began in space group R-3m with 18 atoms in the primitive cell, and didn't keep that symmetry.", "Through its 6 F, each Mn shares corners with 4 Mn (Mn–F–Mn 145 to 146°) and 2 Pu. Through its 6 F, Pu shares corners with 6 Mn. That count leaves out Cs.", "The magnetic order is undecided, since the lowest states are too close to rank with confidence.", "Occupations of the d and f shells' natural orbitals, out of 1 for each spin, with U = 1.7 eV on Mn and 1 eV on Pu: Mn2, majority 1.00 × 3, 0.99, 0.85 and minority 0.10, 0.08, 0.04, 0.03 × 2; Mn1, majority 1.00 × 3, 0.99, 0.86 and minority 0.09, 0.08, 0.03 × 3; Pu, majority 0.99 × 4, 0.70, 0.09, 0.08 and minority 0.06, 0.05, 0.04, 0.03, 0.02 × 2, 0.00. These 5f orbitals are found without spin–orbit coupling, which would mix them, so the real states are combinations of them.", "The electrons with a U may settle in several states, and this is the lowest that a search found in this cell. The orbitals with a U have less symmetry than the starting structure, and the atoms were free to follow. An order of f orbitals can distort a crystal far more here than it really does.", "Any gap is under 0.05 eV. Its Fermi level lies about 0.6 eV below a gap of about 1.0 eV, with 1 hole between them for every 18 atoms.", "The crystal comes out as a metal with its U, which suits insulators: a U favours moments, and an order of charges or orbitals that would open a gap can be missed."]}, "run_times": {"relaxation_and_ground_state": ["The learned potential PET-OMat, first guess at the structure, which DFT may not use (18 atoms): 8 s on 4 vCPUs (AMD EPYC).", "r²SCAN+U single point, 6 runs (18 atoms, spin-polarised): from 39 s (16 k-points, light settings) to 12 min (3×3×3 k-mesh) on 4 vCPUs (Intel Xeon), summing to 18 min.", "r²SCAN+U single point, 21 runs (spin-polarised): from 18 s (18 atoms, 60 k-points, light settings) to 5.5 min (36 atoms, 160 k-points) on 16 vCPUs (Intel Xeon), summing to 37 min.", "r²SCAN+U search for the lowest filling of the orbitals, 3 runs (18 atoms, 2×2×2 k-mesh, spin-polarised, light settings): 41 s to 17 min each on 4 vCPUs (Intel Xeon), summing to 25 min.", "r²SCAN+U relaxation, 4 runs (18 atoms, 5×5×5 k-mesh, spin-polarised): from 6.9 min (9 steps) to 18 min (10 steps) on 16 vCPUs (Intel Xeon), summing to 42 min.", "r²SCAN+U single point with band energies, 3 runs (18 atoms, 320 k-points, spin-polarised): from 2.0 min (bands at 17 k-points) to 3.0 min (bands at 220 k-points) on 16 vCPUs (Intel Xeon), summing to 7.8 min.", "r²SCAN+U single point with density of states (18 atoms, 60 k-points, 480-point k-mesh for the density of states, spin-polarised): 72 s on 16 vCPUs (Intel Xeon).", "r²SCAN+U+SOC single point with density of states (18 atoms, 60 k-points, 480-point k-mesh for the density of states): 17 min on 16 vCPUs (Intel Xeon).", "Together these used 31 vCPU-hours."]}}